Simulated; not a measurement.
{"formula": "C4H12ORe", "space_group": "C2/c", "property": "electric field gradients and quadrupole couplings", "method": {"name": "r²SCAN+rVV10", "program": "dft", "known_error": "In our tests on 74 crystals, none a known magnet or with a U, 83 quadrupole couplings lay typically 10% from the measured ones, but small ones can be far off, and in four salts with nearly degenerate d orbitals Fe's Mössbauer splittings were mostly 1.6 to 3 times too large."}, "notes": ["The gradients are for atoms at rest. Vzz is the tensor's principal value of largest size. A coupling is the size of eQVzz/h, for the isotope's tabulated quadrupole moment Q (Stone, IAEA, INDC(NDS)-0833, 2021). A site's number counts its element's sites in the structure's order. The gradients are calculated with harder PAW data than usual, which can change the gradients at elements other than Re by about a tenth.", "Spin–orbit coupling is left out, which can move the gradients at and beside Re. In our tests it moved some heavy elements' by next to nothing, and Bi's in Bi₂Se₃ by over half.", "The gradients are those of the magnetic state, whose order, uneven filling of the orbitals or slight distortion can give a site a gradient or an asymmetry that the structure's symmetry forbids. Where it makes a site's atoms differ, the largest is given. An NQR line leaves out the hyperfine field of that order, which would split it.", "Our tests had no ²H. Where water or a CH₃, NH₃ or NH₄ group turns, a measured coupling is an average, and can be far smaller.", "The remaining notes are on the crystal's structure and ground state.", "Without a U, the gap in r²SCAN+rVV10 of a compound with moments on an open d shell can be several times too narrow.", "The magnetic orders were compared without spin–orbit coupling, which is strong on Re, and can change which is lowest.", "r²SCAN+rVV10 can choose the wrong magnetic order, or give one to a crystal that really has none."], "values": {"sites": {"Re": {"Vzz_1e21_V_per_m2": 58.3, "asymmetry": 0.0, "Vzz_axis": "along b (towards a neighbouring O)", "isotope": "187Re", "quadrupole_coupling_size_MHz": 2735, "highest_NQR_line_MHz": 821}, "H1": {"Vzz_1e21_V_per_m2": 2.74, "asymmetry": 0.02, "isotope": "2H", "quadrupole_coupling_size_MHz": 0.19, "highest_NQR_line_MHz": 0.143}, "H2": {"Vzz_1e21_V_per_m2": 2.73, "asymmetry": 0.03, "isotope": "2H", "quadrupole_coupling_size_MHz": 0.189, "highest_NQR_line_MHz": 0.143}, "H3": {"Vzz_1e21_V_per_m2": 2.73, "asymmetry": 0.03, "isotope": "2H", "quadrupole_coupling_size_MHz": 0.189, "highest_NQR_line_MHz": 0.143}, "H4": {"Vzz_1e21_V_per_m2": 2.74, "asymmetry": 0.03, "isotope": "2H", "quadrupole_coupling_size_MHz": 0.19, "highest_NQR_line_MHz": 0.144}, "H5": {"Vzz_1e21_V_per_m2": 2.75, "asymmetry": 0.03, "isotope": "2H", "quadrupole_coupling_size_MHz": 0.19, "highest_NQR_line_MHz": 0.144}, "H6": {"Vzz_1e21_V_per_m2": 2.74, "asymmetry": 0.02, "isotope": "2H", "quadrupole_coupling_size_MHz": 0.189, "highest_NQR_line_MHz": 0.143}, "C1": {"Vzz_1e21_V_per_m2": 0.28, "asymmetry": 0.35}, "C2": {"Vzz_1e21_V_per_m2": 0.27, "asymmetry": 0.78}, "O": {"Vzz_1e21_V_per_m2": 0.85, "asymmetry": 0.04, "isotope": "17O", "quadrupole_coupling_size_MHz": 0.526, "highest_NQR_line_MHz": 0.158}}}, "structure": {"cell": {"a": 10.712, "b": 5.43, "c": 10.634, "beta": 90.44}, "sites": [["Re", "4e", 0, 0.1058, 0.25], ["H", "8f", 0.0442, 0.2237, 0.4942], ["H", "8f", 0.1007, 0.4573, 0.3929], ["H", "8f", 0.1387, 0.4555, 0.1462], ["H", "8f", 0.1613, 0.1769, 0.0625], ["H", "8f", 0.188, 0.1825, 0.4127], ["H", "8f", 0.242, 0.2273, 0.2078], ["C", "8f", 0.0937, 0.2583, 0.4065], ["C", "8f", 0.1547, 0.2576, 0.1564], ["O", "4e", 0, 0.7937, 0.25]], "relaxed_in": "r²SCAN+rVV10", "starting_structure": "a measured one from the Crystallography Open Database"}, "ground_state": {"method": "r²SCAN+rVV10", "program": "dft", "energy_above_hull_meV_per_atom": 215, "magnetic_order": "antiferromagnetic"}, "notes_on_the_results": {"notes": ["By Löwdin's projections, Re's d orbitals hold 4.93 electrons, and dxy + dx²−y² − (dxz + dyz)/2 − dz² is +0.47, with z along the axis of Vzz. These counts move charge from anions to cations, so they compare only between sites with like neighbours, and to about 0.03 electron. A positive imbalance makes Vzz more positive, but uneven p orbitals, which aren't counted, often outweigh it.", "The remaining notes are on the crystal's structure and ground state.", "Its volume ends 6% smaller than in the measured structure from which it began. The calculation leaves out thermal and zero-point expansion."]}, "run_times": {"this_property": ["r²SCAN+rVV10 single point with electric field gradients (72 atoms, 64 k-points, spin-polarised, 800 eV cutoff): 3.0 min on 16 vCPUs (AMD EPYC).", "r²SCAN+rVV10 single point (72 atoms, 64 k-points, spin-polarised): 65 s on 16 vCPUs (AMD EPYC).", "Together these used 65 vCPU-minutes."]}}